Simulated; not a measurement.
{"formula": "HIO3", "space_group": "P2_12_12_1", "property": "electronic permittivity and Born charges", "method": {"name": "HSE06 perturbation theory, with the ions held, on the structure from r²SCAN+rVV10", "program": "dft", "known_error": "In our tests of HSE06 on 19 crystals without moments, the electronic permittivity was typically 2% from the measured one, and at worst 35% too low, but no tested crystal was molecular or hydrogen-bonded."}, "notes": ["The indices and the reflectance, at normal incidence, hold well below the gap and above the vibrations, and the polarisability is by Clausius and Mossotti's relation. A single permittivity is a mean over directions, and the single index and the reflectance follow from the mean electronic permittivity. The principal indices are listed lowest first, and the birefringence is their spread.", "Tensors have x along a and y in the plane of a and b, and a Born tensor is that of the atom at its site's listed position, with a row for each direction of the field. An element's sites are numbered in the structure's order.", "The structure's stability wasn't tested in HSE06.", "The values leave out spin–orbit coupling.", "The remaining notes are on the crystal's structure and ground state.", "The gap in r²SCAN+rVV10 is typically 20 to 30% too narrow, by our tests.", "With spin–orbit coupling a gap in r²SCAN+rVV10 is usually too narrow, so it needn't be nearer the real one than the gap without."], "structure": {"cell": {"a": 5.449, "b": 5.782, "c": 7.587}, "sites": [["H", "4a", 0.2411, 0.1755, 0.3678], ["I", "4a", 0.2102, 0.5916, 0.338], ["O", "4a", 0.0724, 0.9748, 0.2566], ["O", "4a", 0.1, 0.6657, 0.5538], ["O", "4a", 0.16, 0.6968, 0.9203]], "relaxed_in": "r²SCAN+rVV10", "starting_structure": "a measured one, of the deuterated compound, from the Crystallography Open Database"}, "values": {"electronic_permittivity": 3.85, "refractive_index": 1.96, "principal_refractive_indices": [1.873, 1.975, 2.031], "birefringence": 0.158, "reflectance_below_the_gap": 0.105, "electronic_polarisability_Å3_per_formula_unit": 6.95, "electronic_permittivity_tensor": [[3.51, 0, 0], [0, 4.13, 0], [0, 0, 3.9]], "born_charges_e": [{"site": "H", "mean": 0.69, "tensor": [[0.54, 0.31, 0.04], [0.7, 1.02, 0.49], [0.18, 0.3, 0.52]]}, {"site": "I", "mean": 4.37, "tensor": [[3.63, -0.52, 0.02], [0.39, 4.93, 0.23], [0.68, 0.39, 4.56]]}, {"site": "O1", "mean": -1.89, "tensor": [[-1.8, 0.69, -0.35], [0.79, -2.47, 0.29], [-1.07, 0.77, -1.41]]}, {"site": "O2", "mean": -1.77, "tensor": [[-1.47, 0.4, 0.2], [0.44, -1.29, -0.45], [0.58, -0.05, -2.55]]}, {"site": "O3", "mean": -1.4, "tensor": [[-0.9, 0.56, 0.06], [-0.14, -2.19, -0.09], [-0.01, 0.07, -1.11]]}]}, "measured": ["Measured: refractive index 1.98 (α, at 633 nm).", "Measured: refractive index 1.9 (α).", "Measured: size of the birefringence 0.1371 (α, single crystal, at 1064 nm)."], "ground_state": {"method": "r²SCAN+rVV10", "program": "dft", "energy_above_hull_meV_per_atom": 0, "magnetic_order": "none"}, "notes_on_the_results": {"notes": ["The remaining notes are on the crystal's structure and ground state.", "Its volume ends 5% smaller than in the measured structure from which it began. The calculation leaves out thermal and zero-point expansion."]}, "run_times": {"this_property": ["HSE06 single point (20 atoms, 18 k-points): 14 s on 16 vCPUs (AMD EPYC).", "HSE06 DFPT permittivity and Born charges with their ground state (20 atoms, 18 k-points, further k-points of its own for the field's response): 47 s on 16 vCPUs (AMD EPYC).", "Together these used 16 vCPU-minutes."]}}